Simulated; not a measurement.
{"material": "amorphous Al₄₇Hf₃₆W₁₇ oxide", "nominal_atomic_percent": {"Al": 16.01, "Hf": 12.27, "O": 65.93, "W": 5.79}, "how_its_cells_were_made": "The learned potential PET-MAD-S 1.6 cooled 6 melts of about 100 atoms (starting temperature 3900 to 4400 K) at 87 to 97 K/ps, with its pressure corrected to DFT's, to 45% of their starting temperature, and then to 300 K in a few ps. VASP, in r²SCAN+rVV10 without spin, then relaxed each glass's atoms and volume at 0 K. Springs kept the hot anions from pairing. So fast a quench leaves more disorder than a real glass has, and the composition may really crystallise or unmix.", "cell": "Number 1 of 6. One cell's values scatter about the glass's.", "atoms_in_the_cell": {"Al": 16, "Hf": 12, "O": 66, "W": 6}, "structure": {"method": "A learned potential's quench, last relaxed in r²SCAN+rVV10 by our DFT code.", "cubic_cell_side_angstrom": 10.785, "positions_angstrom": {"Al": [[7.49, 5.63, 8.69], [10.02, 6.11, 10.39], [8.53, 3.96, 6.55], [2.78, 5.27, 2.53], [9.95, 8.85, 1.62], [7.46, 10.01, 8.72], [7.73, 7.91, 0.06], [8.68, 0.75, 6.7], [6.05, 1.44, 9.09], [4.76, 2.2, 6.08], [9.39, 9.2, 4.9], [7.33, 3.37, 0.18], [3.5, 2.04, 8.68], [7.17, 8.22, 3.14], [4.94, 6.67, 10.29], [9.54, 1.07, 1.22]], "Hf": [[1.6, 8.21, 10.37], [6.38, 8.19, 6.41], [6.37, 0.35, 1.39], [2.48, 0.06, 1.37], [0.97, 4.98, 7.85], [1.36, 2.68, 2.72], [4.58, 10.74, 4.16], [7.48, 1.61, 4.2], [9.54, 8.09, 7.92], [5.01, 4.92, 7.21], [1.6, 8.28, 3.33], [4.57, 9.57, 9.77]], "O": [[2.92, 9.9, 3.18], [1.57, 6.01, 10.1], [9.28, 5.1, 5.42], [2.18, 2.14, 7.54], [8.73, 0.11, 4.95], [6.11, 2.19, 10.72], [5.98, 9.12, 8.16], [1.89, 4.45, 3.78], [10.49, 8.43, 6.14], [1.87, 6.65, 7.24], [2.97, 1.69, 2.41], [3.16, 4.67, 8.45], [3.58, 7.74, 10.04], [1.16, 9.2, 1.43], [4.46, 10.54, 0.89], [3.17, 2.69, 10.26], [7.05, 4.61, 7.19], [8.51, 8.86, 9.55], [10.26, 3.73, 3.26], [4.43, 0.59, 8.89], [1.56, 10.26, 6.18], [4.65, 3.86, 5.62], [9.82, 3.77, 7.81], [7.98, 3.94, 9.44], [0.74, 8.65, 8.56], [0.98, 3.67, 9.4], [5.75, 5.74, 9.08], [4.4, 4.61, 2.85], [0.89, 4.3, 6.01], [5.03, 2.65, 7.89], [9.27, 10.23, 0.85], [10.48, 1.12, 6.86], [0.49, 1.3, 1.56], [5.98, 7.96, 0.05], [7.06, 3.72, 3.98], [8.36, 2.37, 5.91], [8.13, 1.2, 2.36], [5.99, 1.11, 5.47], [8.28, 8.0, 1.77], [8.24, 6.34, 10.22], [1.99, 4.18, 1.3], [7.87, 8.28, 4.76], [5.66, 1.35, 3.01], [10.52, 7.57, 0.41], [3.44, 1.15, 5.49], [8.45, 9.73, 7.18], [0.99, 1.79, 4.53], [2.39, 8.09, 5.16], [7.88, 7.02, 7.54], [10.13, 4.49, 0.21], [4.09, 5.31, 0.28], [6.51, 10.57, 10.16], [2.57, 6.95, 2.28], [8.81, 2.46, 0.41], [3.29, 8.96, 7.73], [5.19, 6.67, 6.38], [0.3, 6.56, 3.81], [5.23, 9.28, 5.23], [6.25, 9.63, 2.73], [10.37, 9.02, 3.39], [6.81, 4.59, 1.34], [2.49, 10.04, 10.23], [10.32, 1.52, 9.58], [6.39, 6.58, 3.3], [10.28, 6.22, 8.59], [7.51, 0.99, 8.16]], "W": [[9.88, 3.19, 9.65], [1.36, 1.22, 6.19], [0.05, 4.93, 4.46], [6.14, 4.85, 2.97], [1.88, 8.42, 6.88], [2.66, 4.48, 10.33]]}}, "density": {"method": "The volume that VASP's r²SCAN+rVV10 gave after the learned potential's quench.", "known_error": "It was 4% from the measured density (root mean square) in 45 oxide glasses and dense films.", "g_per_cm3": 6.26}, "thermal_conductivity": {"method": "Calculated by the harmonic theory of Allen and Feldman, in r²SCAN+rVV10 without spin, by our plane-wave PAW DFT code. That relaxed the cell's atoms again at its volume, to 0.003 eV/Å, and found its force constants by perturbation theory, at 500 eV and Γ. They were interpolated to 4×4×4 wavevectors, with the long-ranged forces of the Born charges. A mode's diffusivity sums its couplings to the others by the heat flux, and we gave that sum's delta function a Gaussian's standard deviation of 1.3 meV, which is four spacings of the lower half of the modes. The modes have Bose–Einstein statistics, and the structure is frozen at every temperature. Anharmonicity, the long free paths of sound waves, any electrons' heat and a film's interfaces are left out.", "known_error": "It usually reads low, and it failed its check on films. For about 55 bulk oxide glasses at room temperature, it gave a median 0.8 of the measured value, and 0.65 to 1.1 for eight in ten. About a quarter of those were measured as diffusivities, which we multiplied by our own heat capacities. For 19 oxide and nitride films the median was 0.8 too, but that range was 0.5 to 1.6, and it predicted the changes between one laboratory's films no better than assuming none. In–Zn and In–Ga–Zn oxides read 0.45 to 0.75, and no oxide of Hf or Zr could be checked. Other temperatures are nearly unchecked, and the cold values can be much lower still, as Si₃N₄'s was at 100 K.", "cautions": ["Some of these results are doubtful; see the notes after them."], "at_300_k_w_per_m_k": 0.774, "along_x_y_and_z_at_300_k_w_per_m_k": [0.75, 0.81, 0.763], "by_temperature_w_per_m_k": {"100 K": 0.367, "150 K": 0.516, "200 K": 0.628, "250 K": 0.712, "300 K": 0.774, "400 K": 0.857, "500 K": 0.905, "600 K": 0.935}, "notes_on_the_results": {"cautions": ["In this cell, some interpolated modes away from Γ are imaginary, and are left out."]}}, "dielectric_response": {"method": "Perturbation theory in r²SCAN+rVV10 by our DFT code, on a shifted 2×2×2 mesh, with the ions' part from the harmonic modes at Γ. One soft mode can dominate that part in a cell.", "known_error": "These weren't themselves checked against measurements. In 356 oxide cells both constants were a median 2% above those of a method in VASP, whose static constant erred by about 25% against measured oxides. That one was 1.6 to 1.8 times too high for five of nine films with much La or Zr, and only 0.4 to 0.6 of the four highest measured constants, those of Nb₂O₅, SrTa₂O₆, LaLuO₃ and a bismuth borate.", "electronic_dielectric_constant": 3.61, "static_dielectric_constant": 14.2, "mean_born_charges_e": {"Al": 2.98, "Hf": 4.88, "O": -2.11, "W": 5.5}}, "run_times": ["r²SCAN+rVV10 relaxation, perturbation theory with a field and Allen–Feldman sums in our DFT code (100 atoms): 558 s on 16 vCPUs (AMD EPYC)."]}